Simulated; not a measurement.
{"formula": "In2O3", "space_group": "Ia-3", "property": "point defect", "of": {"defect": "Ba on In's site", "site": ["In", "8a", 0, 0, 0]}, "method": {"name": "HSE06 supercell at one k-point, with the atoms relaxed from where r²SCAN left them after a search in PBEsol, and corrected for its size, with r²SCAN's changes of energy in a larger supercell of 160 atoms", "program": "VASP 6.6.1, with our DFT code for the band gap and the permittivities, and pydefect 0.10.1 for the correction", "known_error": "Only two deep acceptors' levels were checked, which were 0.06 and 0.13 eV deeper than measured; it binds localised holes less deeply than our study in r²SCAN, by up to 2 eV in the widest gaps; those tests had no larger supercell and no relaxation in the hybrid. This method failed a later check on impurities of many sorts, though it would have passed without the cases in Ge. It missed 11 of 52 measured levels, and we allowed at most a fifth. With each missed one put at a band edge, it was off by 17% of the gap on average, and a guess of mid-gap by 24%. That leaves out 54 more, which it hadn't settled or hadn't been run for. Of the 33 in hosts other than Ge it missed 2, and was off by 9%, against that guess's 24%."}, "notes": ["Only the nearest neighbours are listed, so longer bonds may be left out. An element's sites are numbered in the order in which the structure lists them.", "The remaining notes are on the crystal's structure and ground state.", "The gap of an oxide of Zn, Cd, In or tetravalent Sn in r²SCAN is often half the real one."], "caution": "Some of these results are doubtful; see the notes after them.", "values": {"host_band_gap_eV": 2.6, "stable_charges": [2, 0, -1], "further_charges_may_be_stable": true, "transition_levels": [{"charges": "+2/0", "above_valence_band_eV": 0.71, "below_conduction_band_eV": 1.88}, {"charges": "0/-1", "above_valence_band_eV": 0.78, "below_conduction_band_eV": 1.82}], "capture_of_a_carrier": {"charge_before": 0, "captures": "electron", "zero_phonon_line_eV": 1.82, "relaxation_energy_eV": 1.06, "mean_phonon_energy_meV": 53, "huang_rhys_factor": 20.0, "classical_barrier_to_nonradiative_capture_eV": 0.14, "emission_peak_if_radiative_eV": 0.76, "emission_width_at_300_K_eV": 0.63}}, "structure": {"cell": {"a": 10.158}, "sites": [["In", "8a", 0, 0, 0], ["In", "24d", 0.2839, 0, 0.25], ["O", "48e", 0.0954, 0.1402, 0.6321]], "relaxed_in": "r²SCAN", "starting_structure": "a measured one from the Crystallography Open Database"}, "ground_state": {"method": "r²SCAN", "program": "our DFT code", "energy_above_hull_meV_per_atom": 0, "magnetic_order": "none"}, "notes_on_the_results": {"notes": ["Charges from +3 to −1 were calculated, in a supercell of 80 atoms whose images lie 10.2 Å apart. There, at one mean-value k-point, away from Γ, VASP relaxed 62 defect structures with PBEsol, and then, with r²SCAN, the best at each charge that the defect held. A relaxation stops, often at its first step in the second functional, once it is predicted to gain under 4 meV more in the first or 8 meV in the second, and that gain is counted. One that runs out of steps may have up to 50 meV left. The size correction (after Kumagai and Oba) uses a static permittivity of 10.5. Each of two sites of In had its own search through the charges. The numbers here are for the site In1, on which the defect costs least in r²SCAN, to within 0.05 eV, at a charge of 0.", "VASP then relaxed the perfect cell and six of the defect's structures in HSE06, on the same lattice. The perfect cell's atoms hardly moved. The valence-band top is the perfect cell's highest level, moved by r²SCAN's step from its k-point to the true top, and the gap of 2.6 eV is HSE06's by our DFT code.", "With r²SCAN, VASP also relaxed the states that are stable or nearly so in a larger supercell, of 160 atoms whose images lie 14.4 Å apart, and corrected them likewise. That changed their energies by −0.04 eV at +2, +0.12 eV at 0 and 0.00 eV at −1. HSE06 wasn't run in that cell, and its energies at those charges are given the same changes. A still larger cell might move a level by up to as much again, either way.", "As the Fermi level rises through the gap, the defect's charge goes from +2 to 0, then −1. (+2/0) lies 0.71 eV above the valence-band top and 1.88 eV below the conduction-band bottom. It takes more than one electron at once (negative U), and there the charge +1 lies 0.10 eV higher. (0/−1) lies 0.78 eV above the valence-band top and 1.82 eV below the conduction-band bottom.", "Counting from the valence-band top, the study from r²SCAN's energies, in the same gap, has (+2/0) unsettled at 0.47 eV; (0/−1) at 1.03 eV. That study's energy at a charge of 0 isn't plain r²SCAN's, whose self-interaction tends to spread a carrier. The trapped hole's energy is taken from its orbital, as calculated in the same structure without that carrier.", "At a charge of −1, it has 6 O at 2.50 to 2.62 Å, where In had 6 O at 2.18 Å, and lies 0.5 Å off the site. At a charge of 0, with one unpaired electron and 82% of the atoms' spin on two O, it has 6 O at 2.51 to 2.59 Å, where In had 6 O at 2.18 Å, and lies 0.3 Å off the site. At a charge of +2, with one unpaired electron and 93% of the atoms' spin on two O, it has 6 O at 2.43 to 2.77 Å, where In had 6 O at 2.18 Å, and lies 1.0 Å off the site, and one O atom has moved 1.4 Å off its site, and two O have formed a bond of 1.33 Å.", "At a charge of +3 the run of a structure that isn't among the stable ones in r²SCAN didn't finish soundly, and is left out.", "The defect's own relaxation in HSE06 gained 0.06 eV at +2, 0.59 eV at +1, 0.33 eV at 0 and 0.04 eV at −1. With self-interaction taken out, the study in r²SCAN traps a hole 1.03 eV from the valence-band top, at a charge of 0. Methods can differ by half an eV or more on such a carrier, even on one structure.", "At a charge of 0 the defect can capture an electron from the conduction-band bottom, which frees 1.82 eV. The atoms then move, by 3.5 amu^½ Å in mass-weighted distance, and give 1.06 eV to phonons, so the emission peaks at 0.76 eV. Of that relaxation, 0.24 eV is the correction for the cell's size, mostly for the ions' polarisation beyond it. The motion and its forces are only those within the cell. By the forces that set off that motion, the phonons' mean energy is 53 meV, and so the Huang–Rhys factor is 20. That makes the band 0.56 eV wide at half its height in the cold, and 0.63 eV at 300 K. The two states' parabolas cross 0.14 eV up, which is the classical barrier to capture without light. Any error in HSE06's gap passes into these energies. Stiff modes rule the phonons' mean energy, so the Huang–Rhys factor is a lower bound. In our one test, HSE06 put the emission of C in GaN 0.6 eV too low.", "The levels on the other site are only for information, and are from r²SCAN's energies in the first supercell, counted from HSE06's valence-band top. On In2 it costs 0.36 eV more in mid-gap, and has (+3/+1) at 0.39 eV; (+1/0) unsettled at 0.75 eV; (0/−1) at 1.27 eV, though not all of that is settled.", "In the study in r²SCAN, the last hole at a charge of +2 is bound hardly more deeply, if at all, than one that traps itself in the perfect crystal, which gains 0.34 eV with its self-interaction avoided. So it may belong or pass to the host, and that charge may not be stable. HSE06 often makes so wide a gap too narrow, by a few tenths of an eV or, in the widest, by over 2 eV, so levels may lie further from one edge or both than is given, and one just inside the true gap may be missed.", "The functionals HSE06 and DD-RSH-CAM agree that this defect can turn positive (a donor level) or negative (an acceptor level), but not on its charges: in HSE06 it is stable at a charge of +2, 0 and −1; in DD-RSH-CAM at +2, +1, 0 and −1. A level counts here however deep it is, and needn't dope the crystal. Further charges may be stable in each. The defect has no settled list of charges in r²SCAN. The one level that can be compared is (0/−1): r²SCAN, HSE06 and DD-RSH-CAM put it 40%, 30% and 49% of the way up their gaps, and differ by 19% of the gap. Levels that aren't settled in r²SCAN are left out of this comparison, and the functionals may differ more on those. These results aren't independent: each hybrid starts from r²SCAN's structures and spins and tries no other charge, and r²SCAN takes HSE06's band edges.", "Across a series of dopants on In's site in this crystal, r²SCAN and HSE06 mostly agree on the trend of the levels that both give as values. Among 13 dopants, 40 pairs of those levels have the same charges and lie at least 5% of the gap apart in some functional, and both put 38 of these pairs in the same order. That leaves out any level that one of them doesn't settle, on which they may agree less. On whether a dopant can turn positive, negative, both or neither anywhere in the gap, they agree for 12 of the 14 whose stable charges both give. DD-RSH-CAM has too few of those levels to be compared."]}, "run_times": {"this_property": ["Our DFT code, r²SCAN single point (40 atoms, 3×3×3 k-mesh): 7 s on 4 vCPUs (AMD EPYC).", "Our DFT code, HSE06 single point with band energies (40 atoms, 3×3×3 k-mesh, bands at 4 k-points): 1.7 min on 32 vCPUs (AMD EPYC).", "Our DFT code, r²SCAN single point with band energies (40 atoms, 32 k-points, bands at 4 k-points): 18 s on 4 vCPUs (AMD EPYC).", "Our DFT code, r²SCAN DFPT Γ-point phonons, permittivity and Born charges with their ground state (40 atoms, 3×3×3 k-mesh, further k-points of its own for the field's response): 2.6 min on 16 vCPUs (AMD EPYC).", "pydefect, finite-size charge corrections, 102 runs: 2 to 7 s each on 4 vCPUs, summing to 4.3 min.", "Its runs, timed or not, include those on the perfect crystal, and the semilocal search for the defect's structures."]}}